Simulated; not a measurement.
{"subject": "Segregation of S to the coincidence interface of Rh(111) with Ta-terminated WC-type TaN(0001)", "series": ["Guests at the coincidence interface of Rh(111) with Ta-terminated WC-type TaN(0001), in which the guest changes", "S at the interfaces of Rh (fcc), in which the other material or the faces that meet changes"], "method": "Plane-wave PAW r²SCAN, at a cutoff of 510 eV, with no spin–orbit coupling, zero-point energy or entropy. The periodic cell has 187 sites and one guest for every 1.00 nm² of the interface, 10.7 Å from its images. Its size is fixed, and its second interface, whose atoms are held, is 13.3 Å away across the Rh. The learned potential PET-MAD proposed forms at the interface from 72 starts. r²SCAN relaxed 10 of those forms, mostly the likeliest to be lowest. The perfect crystal, in a cell of 108 sites, was searched likewise. The starts had the guest both on sites and in holes, and an atom that it replaces goes to the perfect crystal. A guest beside a vacancy wasn't tried, and a large one may lie lower there. Nor was it tried on the sites of the TaN or inside that, where it may lie lower. Relaxations ran to 0.015 eV/Å, looser than the program's default, on 4 k-points with a Gaussian smearing of 0.25 eV. Each energy is a single point on 25 k-points, at a smearing of 0.15 eV, with a search for lower electronic states, extrapolated to no smearing. In those the program solves a few k-points and interpolates to the rest, which isn't its default, and the search's trials take a coarser mesh. The other cells' meshes are about as dense. The other methods are such single points on r²SCAN's lowest structures, scaled to their own volume of Rh: PBEsol (480 eV, lengths × 0.9943) and RPBE (480 eV, lengths × 1.0142). Neighbours are an element's atoms up to 1.25 times as far as its nearest. A segregation energy is a form's energy less that of the guest's lowest form in the perfect crystal, so a negative one means that the interface binds it. Whether the guest would dissolve or precipitate isn't tested.", "known_errors": "In our tests on 6 cases at interfaces, twice the area moved the lowest segregation energy by 0.04 eV on average (8% of the mean size, and at most 0.11 eV), and the change in the work of separation by 0.07 eV on average (8% of the mean size, and at most 0.18 eV). Harder searches on other potentials found a form over 0.05 eV lower, in the bulk or at the interface, in none of 20 random cases, and on the faces in 4 of 20. None of those tests had a compound wire or SiO2. ", "lab_check": "Too few measurements could be compared to pass or fail our segregation energies at interfaces. Against the only one, a loosely measured enthalpy at Al's interface with Al₂O₃, r²SCAN bound the guest too weakly, by 57% of the measured size.", "clean_interface": {"method": "r²SCAN", "surface_cells_of_wire_and_partner": [16, 13], "angle_between_their_shortest_lattice_vectors_deg": 13.9, "wire_strain_percent": 0, "partner_principal_strains_percent": [1.5, 1.5], "wire_thickness_A": 13.3, "partner_thickness_A": 10.9, "wire_atoms_in_a_full_layer": 16, "wire_atoms_added_at_the_interface": 0, "wires_outer_layers": [{"atoms": 16, "spacing_from_the_partners_first_layer_A": 2.23}], "pairs_across_the_interface": {"Rh-N": {"shortest_A": 3.6}, "Rh-Ta": {"shortest_A": 2.46, "within_3.74_A": {"pairs_per_nm2": 54.0, "mean_A": 2.97}}}, "work_of_separation_J_m2": 5.8, "work_of_parting_one_layer_within_the_wire_J_m2": 3.48, "found_by": "learned potentials' searches over translations and the number of the wire's atoms, with the lowest forms relaxed in r²SCAN. The orientation and termination were chosen, and the interface was kept sharp."}, "in_the_perfect_crystal": [{"form": "in place of Rh", "r²SCAN": {"site_without_the_guest": {"neighbours": "12 Rh at a mean 2.69 Å", "Voronoi_volume_A3": 13.7}, "guest_off_that_site_A": 0.58, "guest_to_neighbours_A": {"Rh": [2.33, 2.33, 2.34, 2.34, 2.76, 2.76, 2.77, 2.77]}, "guest_Voronoi_volume_A3": 13.6, "largest_move_of_the_host_A": 0.03, "guest_Bader_charge_e": -0.33}}, {"form": "interstitial", "r²SCAN": {"nearest_site_of_the_clean_cell_A": 1.9, "guest_to_neighbours_A": {"Rh": [2.13, 2.13, 2.13, 2.13, 2.13, 2.13]}, "guest_Voronoi_volume_A3": 9.7, "largest_move_of_the_host_A": 0.23, "guest_Bader_charge_e": -0.2, "above_the_lowest_eV": 0.86}}], "at_the_interface": [{"form": "in place of Rh, 1.3 Å from the plane", "such_places_per_nm2": 3.0, "r²SCAN": {"site_without_the_guest": {"neighbours": "1 Ta at a mean 2.46 Å and 9 Rh at a mean 2.67 Å", "Voronoi_volume_A3": 14.2}, "guest_off_that_site_A": 0.58, "guest_to_neighbours_A": {"Rh": [2.32, 2.36, 2.4, 2.45, 2.48, 2.5], "Ta": [2.56]}, "guest_Voronoi_volume_A3": 13.1, "largest_move_of_the_host_A": 0.19, "guest_Bader_charge_e": -0.58, "segregation_energy_eV": -0.69}}, {"form": "in place of Rh, 1.1 Å from the plane (the roomiest site)", "such_places_per_nm2": 3.0, "r²SCAN": {"site_without_the_guest": {"neighbours": "2 Ta at a mean 2.77 Å and 9 Rh at a mean 2.71 Å", "Voronoi_volume_A3": 14.5}, "guest_off_that_site_A": 0.53, "guest_to_neighbours_A": {"Rh": [2.31, 2.33, 2.43, 2.55, 2.58], "Ta": [2.47, 2.76]}, "guest_Voronoi_volume_A3": 13.5, "largest_move_of_the_host_A": 0.74, "guest_Bader_charge_e": -0.66, "segregation_energy_eV": -0.43}}, {"form": "in place of Rh, 3.4 Å from the plane", "such_places_per_nm2": 3.0, "r²SCAN": {"site_without_the_guest": {"neighbours": "12 Rh at a mean 2.71 Å", "Voronoi_volume_A3": 14.0}, "guest_off_that_site_A": 0.51, "guest_to_neighbours_A": {"Rh": [2.32, 2.39, 2.39, 2.4, 2.67, 2.78, 2.79]}, "guest_Voronoi_volume_A3": 14.0, "largest_move_of_the_host_A": 0.1, "guest_Bader_charge_e": -0.39, "segregation_energy_eV": -0.39}}, {"form": "in place of Rh, 3.4 Å from the plane (the tightest site)", "such_places_per_nm2": 3.0, "r²SCAN": {"site_without_the_guest": {"neighbours": "12 Rh at a mean 2.69 Å", "Voronoi_volume_A3": 13.7}, "guest_off_that_site_A": 0.48, "guest_to_neighbours_A": {"Rh": [2.31, 2.35, 2.36, 2.41, 2.73, 2.77, 2.82, 2.86]}, "guest_Voronoi_volume_A3": 13.7, "largest_move_of_the_host_A": 0.14, "guest_Bader_charge_e": -0.38, "segregation_energy_eV": -0.36}}, {"form": "in place of Rh, 1.1 Å from the plane", "such_places_per_nm2": 3.0, "r²SCAN": {"site_without_the_guest": {"neighbours": "9 Rh at a mean 2.72 Å and 3 Ta at a mean 2.81 Å", "Voronoi_volume_A3": 14.4}, "guest_to_neighbours_A": {"Rh": [2.37, 2.39, 2.42, 2.58, 2.81, 2.85], "Ta": [2.56, 2.59]}, "guest_Voronoi_volume_A3": 13.8, "largest_move_of_the_host_A": 0.41, "guest_Bader_charge_e": -0.68, "segregation_energy_eV": -0.17}}, {"form": "in place of Rh, 1.1 Å from the plane", "such_places_per_nm2": 3.0, "r²SCAN": {"site_without_the_guest": {"neighbours": "3 Ta at a mean 2.82 Å and 9 Rh at a mean 2.72 Å", "Voronoi_volume_A3": 14.4}, "guest_off_that_site_A": 0.58, "guest_to_neighbours_A": {"Rh": [2.29, 2.37, 2.41, 2.85], "Ta": [2.43, 2.57, 2.67]}, "guest_Voronoi_volume_A3": 14.2, "largest_move_of_the_host_A": 0.15, "guest_Bader_charge_e": -0.8, "segregation_energy_eV": -0.1}}], "lowest_form": {"segregation_energy_eV": {"r²SCAN": -0.69, "PBEsol": -0.75, "RPBE": -0.58}, "agreement": "The methods agree on the sign. In r²SCAN, PBEsol and RPBE the interface binds the guest. They span 0.17 eV, or 23% of the largest."}, "cohesion": {"method": "The cell is parted between its two materials by 13 Å of vacuum, with a dipole correction, and relaxed. The change in the work of separation is the guest's energy on the faces less that in its lowest form at the interface (Rice and Wang's measure), so a positive one strengthens it and a negative one embrittles it. This is ideal brittle parting, with no plasticity, and it matters only as far as the guest gathers there. r²SCAN relaxed 5 of the potential's forms on the faces. The two materials stay joined at the cell's second interface.", "lab_check": "This sort missed its lab check, of the sign of a guest's effect on adhesion. With the guest in the lowest form that counted on either face, r²SCAN (in some cases r²SCAN+rVV10) had the right sign in 12 of 13 cases where it lowers a measured adhesion, and in 6 of 11 where it raises one (3 of 11 before we found values on oxides' faces unsound, and stopped counting them). With the guest kept on the wire's face those were 9 of 13 and 9 of 11. Most of the measurements are loose, and a bare face can be far more reactive than a real one.", "doubts": ["Some of these results are doubtful; see the notes after them."], "with_the_guest_on_the_face_of_the_wire": {"form": "added, 1.7 Å beyond the outermost plane of the face of Rh", "r²SCAN": {"guest_to_neighbours_A": {"Rh": [2.24, 2.25, 2.25]}, "largest_move_of_the_host_A": 0.11, "guest_Bader_charge_e": -0.29, "change_in_work_function_eV": 0.05, "segregation_energy_eV": -3.52}, "change_in_work_of_separation_eV_per_guest": {"r²SCAN": -2.84, "PBEsol": -2.71, "RPBE": -2.75}}, "with_the_guest_on_the_face_of_the_other_material": {"form": "added, 1.7 Å beyond the outermost plane of the face of TaN", "r²SCAN": {"guest_to_neighbours_A": {"Ta": [2.47, 2.47, 2.47], "N": [3.15]}, "largest_move_of_the_host_A": 0.06, "guest_Bader_charge_e": -1.05, "change_in_work_function_eV": 0.04}}, "notes_on_the_results": {"doubts": ["In r²SCAN, on the faces, the cell without the guest is magnetic, which may be an artefact.", "The clean Rh parts more easily within itself, so this isn't where the joint would break, and its own atoms may also gain by staying on the other face."]}}, "structure": {"about": "The lowest form at the interface, relaxed in r²SCAN, in Å, from the guest outwards. The interface is normal to z.", "cell": [[10.749, 0.0, 0.0], [-5.375, 9.309, 0.0], [-5.375, 3.103, 24.189]], "atoms": "S 0.00 0.00 0.00; Rh 1.12 0.80 -1.87; Rh -0.35 -1.51 -1.78; Rh 0.80 -2.19 0.58; Rh 2.41 -0.06 0.45; Rh 1.06 2.21 0.41; Rh -1.62 0.88 -1.69; Ta 0.06 -0.01 2.56; Rh -2.94 0.24 0.56; Rh -1.85 -2.37 0.60; Rh -1.59 2.60 0.42; Rh 2.42 -1.55 -1.79; Rh -0.23 3.18 -1.79; Rh -3.00 -1.43 -1.71; Ta -2.83 -0.80 2.77; Ta -2.12 2.08 2.75; Ta -0.70 -2.91 2.78; Ta 2.93 0.78 2.74; Ta 0.86 2.94 2.74; Ta 2.15 -2.21 2.73; Rh 1.05 -0.73 -3.99; Rh 3.77 0.80 -1.75; Rh 1.04 -3.81 -1.72; Rh -0.28 1.62 -3.98; Rh -1.63 -0.69 -3.95; Rh 2.43 3.13 -1.75; Rh 3.79 -2.28 0.53; N -1.60 0.43 4.18; N 1.27 1.18 4.15; Rh 3.83 2.29 0.57; Rh -1.65 -3.83 -1.70; N 0.48 -1.68 4.18; Rh -2.96 3.21 -1.74; Rh -4.32 0.86 -1.74; Rh -0.13 4.72 0.50; Rh 2.41 1.63 -3.98; Rh -4.22 2.54 0.58; Rh -0.30 -3.05 -3.93; Rh 2.37 -4.41 0.57; Rh 5.11 0.07 0.53; Rh 2.43 4.51 0.57; Rh -2.97 1.63 -3.93; N -0.81 3.31 4.20; N -2.41 -2.43 4.23; N 3.36 -0.96 4.19; Rh 3.73 -0.71 -3.94; Rh 2.38 -3.06 -3.94; Ta 0.06 -0.02 5.58; Rh 5.09 -1.49 -1.76; Rh 3.79 -3.82 -1.74; Rh 1.07 3.95 -3.95; Rh -2.96 -3.02 -3.92; Ta -3.65 -3.56 2.73; Ta -1.25 4.95 2.72; Rh -1.63 3.94 -3.95; Ta -4.98 1.40 2.74; Rh -4.32 -0.69 -3.93; Ta 5.01 -1.46 2.73; Rh -0.29 0.07 -6.15; N -4.50 -0.27 4.20; N -3.70 2.58 4.24; N 2.11 4.05 4.23; N 2.51 -3.85 4.22; Ta -2.02 2.11 5.62; Ta -2.84 -0.75 5.62; Ta 0.87 2.84 5.61; Ta -0.77 -2.89 5.63; Ta 2.94 0.70 5.61; Ta 2.12 -2.16 5.61; Ta -4.12 4.23 2.78; Rh 2.39 0.09 -6.13; Rh 1.04 -2.26 -6.14; Rh 1.04 2.42 -6.15; Rh -5.65 3.17 -1.70; Rh -1.64 -2.26 -6.13; Rh 6.40 -2.19 0.53; Rh -1.66 2.39 -6.14; Rh -2.98 0.06 -6.12; Rh -4.33 3.95 -3.92; Rh -5.67 1.64 -3.93; Rh 5.09 -3.04 -3.94; N -1.59 0.44 7.05; N 1.29 1.17 7.05; N 0.48 -1.69 7.05; Rh -5.70 4.73 0.65; Rh 3.71 -2.26 -6.10; N 5.42 -3.13 4.19; Rh 3.74 2.43 -6.14; Ta -4.91 1.40 5.63; Ta -1.20 4.98 5.62; Ta -3.67 -3.61 5.62; Ta 5.01 -1.46 5.61; Rh -0.31 -4.58 -6.15; Rh 6.46 -3.79 -1.76; N -0.78 3.31 7.06; N -2.42 -2.42 7.06; N 3.37 -0.98 7.05; Rh -4.33 2.40 -6.13; Rh 5.08 0.09 -6.10; Rh 2.36 -4.59 -6.14; N -6.57 1.90 4.23; Ta -4.08 4.27 5.64; Ta -6.99 3.61 2.78; N -3.66 2.59 7.06; N -4.49 -0.27 7.06; Rh 1.03 0.89 -8.34; Rh -0.28 -1.46 -8.34; Ta 0.07 -0.03 8.49; Rh -1.63 0.83 -8.34; N -5.74 4.75 4.25; Rh 2.39 -1.42 -8.30; Rh -0.35 3.17 -8.34; Rh -2.96 -1.51 -8.30; Rh -7.00 3.95 -3.92; Ta -2.00 2.11 8.50; Ta -2.82 -0.75 8.50; Ta -0.76 -2.89 8.49; Ta 0.88 2.84 8.50; Ta 2.96 0.69 8.50; Ta 2.13 -2.17 8.49; Rh 6.42 -2.26 -6.10; Rh 3.73 0.91 -8.30; Rh 5.05 -4.58 -6.12; Rh 1.02 -3.79 -8.35; Rh 2.34 3.21 -8.34; Rh -1.67 -3.81 -8.35; N -2.83 5.46 7.06; Rh -4.31 0.81 -8.31; Rh -3.01 3.14 -8.34; N 5.43 -3.13 7.06; Ta -6.98 3.56 5.64; Rh 5.06 -1.47 -8.23; N -6.56 1.88 7.06; Rh 3.66 -3.83 -8.29; Ta -4.90 1.39 8.50; Ta -1.19 4.98 8.50; N 0.51 -1.71 9.90; N -1.56 0.42 9.93; N 1.32 1.19 9.93; N -5.73 4.75 7.06; Ta -4.07 4.26 8.49; Ta -5.72 -1.46 8.50; N -2.39 -2.43 9.89; N -0.78 3.30 9.93; N 3.38 -0.98 9.92; Rh -5.68 3.18 -8.35; Rh 1.14 -0.57 -10.64; Rh -1.60 -0.81 -10.62; Rh -0.34 1.64 -10.69; N -3.67 2.58 9.90; N -4.47 -0.28 9.92; Rh 7.76 -4.57 -6.13; Rh 2.41 1.77 -10.62; Rh -0.36 -3.06 -10.62; Rh 3.79 -0.60 -10.43; Rh 6.34 -3.81 -8.30; Rh -2.99 1.46 -10.64; Rh 2.27 -2.90 -10.57; Ta 0.16 -0.06 11.39; Ta -6.97 3.55 8.49; N -2.84 5.45 9.89; N 5.43 -3.14 9.92; Ta -2.76 -0.80 11.38; Ta -0.70 -2.92 11.36; Ta -2.06 2.06 11.39; Ta 2.98 0.76 11.38; Ta 0.88 2.92 11.39; Ta 2.17 -2.22 11.38; N -8.64 4.03 7.06; Rh 5.17 1.64 -10.57; Rh 4.90 -2.98 -10.43; Rh 0.97 -5.31 -10.62; N -6.54 1.90 9.89; Rh 6.40 -0.82 -10.43; N -5.72 4.74 9.88; Rh 3.54 -5.36 -10.62; Ta -1.24 4.95 11.38; Ta -4.94 1.39 11.38; Ta -4.11 4.22 11.36; Ta -5.72 -1.47 11.36; Rh 6.20 -5.29 -10.64; Rh 7.66 -3.14 -10.57; Ta -9.04 5.70 8.50; N -8.62 4.05 9.90; Ta -6.97 3.61 11.36; Rh 9.11 -5.34 -10.62; Ta -9.01 5.74 11.38"}, "run_times": ["relaxations with the learned potential PET-MAD, which propose the guest's sites, 3 runs (108 to 187 atoms): 82 to 793 s each on 16 vCPUs (AMD EPYC, Intel Xeon).", "r²SCAN relaxation, 4 runs (108 to 109 atoms): 135 to 411 s each on 8 vCPUs (AMD EPYC, Intel Xeon).", "r²SCAN single point, with a search for lower electronic states, in the DFT code, 13 runs (108 to 188 atoms): 35 to 137 s each on one H200.", "PBEsol stresses of the perfect crystal, for its lattice, in the DFT code (1 atoms): 6 s on 16 vCPUs (AMD EPYC).", "PBEsol single point, with a search for lower electronic states, in the DFT code, 6 runs (108 to 188 atoms): 30 to 62 s each on one H200.", "PBEsol single point, with a search for lower electronic states, in the DFT code (108 atoms): 25 s on one H100.", "RPBE stresses of the perfect crystal, for its lattice, in the DFT code (1 atoms): 5 s on 16 vCPUs (AMD EPYC).", "RPBE single point, with a search for lower electronic states, in the DFT code, 7 runs (108 to 188 atoms): 24 to 71 s each on one H200.", "r²SCAN relaxation, 8 runs (187 to 188 atoms): 17 to 93 s each on one H200.", "r²SCAN relaxation, 9 runs (187 to 188 atoms): 379 to 1,308 s each on 16 vCPUs (AMD EPYC, Intel Xeon).", "r²SCAN relaxation, 3 runs (187 to 188 atoms): 1,944 to 4,425 s each on 32 vCPUs (AMD EPYC 9755, Intel Xeon).", "r²SCAN single point, with a search for lower electronic states, in the DFT code (188 atoms): 145 s on one H100.", "PBEsol single point, with a search for lower electronic states, in the DFT code (188 atoms): 1,153 s on 32 vCPUs (AMD EPYC).", "RPBE single point, with a search for lower electronic states, in the DFT code (188 atoms): 1,455 s on 32 vCPUs (AMD EPYC)."]}